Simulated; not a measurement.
{"formula": "ZrTa14Nb", "space_group": "Cmmm", "property": "optical response and colour of a metal", "method": {"name": "r²SCAN", "program": "dft", "known_error": "In our tests on 21 metals, its reflectance near 633 nm missed the measured one by 4 percentage points in the median, but by 19 to 28 in copper, TiN and AuAl₂, and in an earlier test by 38 in VN."}, "notes": ["The spectrum is that of independent particles, without local fields or spin–orbit coupling. The free electrons' damping isn't calculated, but taken as 0.1 eV. The transitions between bands are smeared by 0.1 eV, and their lifetimes, which would smooth peaks and dips, are left out.", "A reflectance is a flat surface's at normal incidence, and the colour is that of its mirror reflection in daylight. They and ε are means over polarisations. The film is free-standing and has that mean ε, and the sunlight is AM1.5G. The sphere is far smaller than the wavelength, and a value for a range is a mean over photon energy. The dip is the lowest clear local minimum from 390 to 750 nm, and its place is only rough.", "The lowest plasmon is taken as the first energy at which ε₁ rises through zero with an ε₂ under 2, or under 5 if that zero is sharp. The strongest peak of energy loss can lie far higher. Over 8 eV ε₁ often grazes zero, so the plasmon can be many eV wide, and another zero could have counted. Its energy hasn't been tested against measurement."], "structure": {"cell": {"a": 6.631, "b": 9.396, "c": 9.388}, "sites": [["Zr", "2a", 0, 0, 0], ["Ta", "2c", 0.5, 0, 0.5], ["Ta", "2d", 0, 0, 0.5], ["Ta", "4e", 0.25, 0.25, 0], ["Ta", "4f", 0.25, 0.25, 0.5], ["Ta", "8n", 0, 0.2475, 0.2518], ["Ta", "8o", 0.2559, 0, 0.2548], ["Nb", "2b", 0.5, 0, 0]], "relaxed_in": "r²SCAN", "starting_structure": "a calculated one from the Alexandria database"}, "values": {"unscreened_plasma_energy_of_free_electrons_eV": 6.72, "least_unscreened_plasma_energy_over_polarisations_eV": 5.98, "polarisation_of_plasmon_and_onset": "along a", "lowest_plasmon_eV": 21.38, "interband_onset_eV": null, "reflectance_percent": {"450 nm": 41, "550 nm": 35, "633 nm": 59, "650 nm": 65}, "permittivity_at_633_nm": {"ε1": -5.7, "ε2": 6.6}, "dip_in_reflectance": {"wavelength_nm": 540, "reflectance_percent": 35}, "interband_ε2": {"0.5 eV": 51, "0.75 eV": 17, "1 eV": 11, "1.25 eV": 9.9, "1.5 eV": 8.4, "2 eV": 6.0, "3 eV": 15, "5 eV": 15}, "plasmonic_quality_−ε1/ε2_at_633_nm": 0.86, "colour_CIELAB": {"L*": 70, "a*": 16, "b*": -1, "C*": 16}, "sunlight_absorbed_by_an_opaque_piece_percent": 31, "daylight_through_a_10_nm_film_percent": 47, "width_of_hyperbolic_range_eV": 0.0, "absorption_of_a_small_sphere_in_water_um2_per_um3": {"400 to 700 nm": 20, "700 to 1350 nm": 3.2}, "mean_interband_ε2_from_800_to_2500_nm": 15}, "ground_state": {"method": "r²SCAN", "program": "dft", "energy_above_hull_meV_per_atom": 48, "magnetic_order": "none"}, "notes_on_the_results": {"notes": ["The free electrons' plasma energy is 6.72 eV (7.6 along a, 6.5 along b and 6.0 along c). The plasmon is given for light polarised along a, where the crystal conducts best. That polarisation's ε₁ first rises through zero at 2.17 eV, but with an ε₂ of 7.4 that is too damped to count as a plasmon. The lowest zero that is sharp, or has little loss, is the plasmon at 21.38 eV.", "Up to 8 eV, the mean ε₂ of the transitions between bands has local peaks of 16 at 3.4 eV and 22 at 5.5 eV. For light polarised along a, the ε₂ of the transitions between bands is already over 1 at 0.3 eV, the lowest energy that is looked at, so no onset is given. A clear window, in which it stays under 1 just above the plasmon, is looked for only where the plasmon lies under 5 eV.", "Between 0.5 and 5 eV, a small sphere of it in water absorbs with its most prominent peak at 2.04 eV, where its cross-section for each volume is 33 μm² per μm³ and ε is −3.4 + 6.6i for the polarisation that absorbs most. The sphere's plasmon needs ε₁ near −3.5 and a small ε₂."]}, "run_times": {"this_property": ["r²SCAN single point with independent-particle optics (16 atoms, 240 k-points, 120-point k-mesh for the optics, 275 bands, k·p interpolation between the k-points): 64 s on 16 vCPUs (AMD EPYC)."]}}